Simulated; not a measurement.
{"material": "amorphous SiO₂/largely crystalline HfO₂ with an oxide layer of 50% Po and 50% Th", "family": "dipole layers between amorphous silica and largely crystalline hafnia", "design": {"dopant": "Th", "codopant": "Po", "share": 50}, "added_cations_1e14_per_cm2": {"Po": 3.63, "Th": 3.63}, "method": "Learned potentials made this structure. NEP89 quenched the two films, and PET-MAD relaxed them, and then, with every mass set to 25 u, melted the middle of the stack at 5000 K, held it at 3200 K for 4.5 ps, cooled it to 1400 K in 9 ps and then to 100 K, and relaxed it. r²SCAN at 500 eV (PAW, Γ point, dipole correction) then relaxed it for up to 12 steps, towards 0.12 eV/Å. Atoms tagged 0 stayed where the potentials put them, and those tagged 2 moved as one body. The undoped stacks' and crystalline oxides' values were calculated beforehand in the DFT code, with the same PAW files. A threshold shift is the vacuum step of a blank, which is the same stack with a layer of HfO₂, less this stack's.", "check_against_measurements": "This method missed its check: for six elements, differences between mean shifts were 0.32 V off, where 0.25 was allowed and predicting no change gives 0.44. That supports a large change's direction, and not its size. The other quantities are unchecked. No measured shift was compared for Po. No measured shift was compared for Th.", "limits": "There is no silicon channel, gate metal or fixed charge, and the layer was put at the interface by hand. The potentials have no explicit long-range electrostatics. PET-MAD's energies favour large dipoles more than r²SCAN's do, so it probably exaggerates differences between layers. The slab's free faces can set its gap. The melt's height is fixed by an assumed volume for each oxide, which the added thickness mostly repeats.", "note": "This is one small glass. Its step scatters from glass to glass by 0.6 to 1.2 V, depending on the layer, so only the mean of many is a prediction. A state's shares are as the DFT code divides it among the atoms, and another division would give other shares.", "zero_of_the_shifts": "The blank only adds HfO₂ to HfO₂, which should shift nothing, yet its vacuum step lies 0.26 ± 0.05 V from that of the stack with no layer, for an unknown cause. So the zero of these shifts is unsure by about that much, and those from the blank were mostly more negative than the measured ones.", "threshold_shift_of_all_cells_V": {"mean": -0.834, "standard_error": 0.07, "cells": 127, "mean_from_the_stack_with_no_layer": -0.569}, "r2SCAN": {"vacuum_step_hafnia_less_silica_eV": -0.655, "slab_gap_eV": 3.148, "highest_filled_state_shares": {"Si": 0.0, "O": 0.95, "Hf": 0.05, "Po": 0.0, "Th": 0.01}, "lowest_empty_state_shares": {"Si": 0.04, "O": 0.45, "Hf": 0.0, "Po": 0.5, "Th": 0.01}, "threshold_shift_V": -0.586, "largest_force_left_eV_per_angstrom": 1.202, "dopants": {"Po": {"effective_coordination_number": 4.09, "oxygen_bond_angstrom": 2.1, "share_of_its_oxygens_on_Si": 0.69, "share_of_its_oxygens_on_Hf": 0.25}, "Th": {"effective_coordination_number": 6.53, "oxygen_bond_angstrom": 2.373, "share_of_its_oxygens_on_Si": 0.36, "share_of_its_oxygens_on_Hf": 0.55}}, "Si_O_Si_bridges": 39, "oxygens_on_one_Si": 18, "O_O_bonds": 0}, "structure_from_the_learned_potentials": {"cell_angstrom": [10.5, 10.5, 30.0], "elements": "Si Si O O O O Si Si O Si Si Si O O Si O O O O O Si Si Si O Si Si O O Si Si O Si O O O O O Si Si O O O O O O O O O O O Si O Si O O O Si O O O Si O O O O O O O O Si Si O O O O O Hf Hf Hf O O O Hf O O O O O Hf O Hf O Hf O O O O Hf O O Hf O Hf Hf Hf O O Hf Hf O Hf O O O O O Hf O O O O O Hf Hf Hf O Hf O Hf O O O O O O Hf O O O O O Hf O Hf O Po O Po O O Po O O O Po O O O Th Th Th O Th O O O O O", "tags": "111011101000100000101010100111110001000011100110010010100101111001100101112111111212122221212121122212221112112222121112212121122211112222221121111111111111111111111111", "positions_angstrom": [[2.552, 8.253, 12.571], [7.902, 1.251, 9.362], [2.377, 5.819, 9.794], [2.651, 1.291, 7.408], [1.436, 7.104, 12.5], [8.37, 6.851, 12.73], [4.964, 6.842, 13.602], [8.625, 1.405, 6.298], [5.805, 7.138, 12.25], [2.862, 2.906, 7.338], [1.826, 6.92, 8.691], [10.411, 3.842, 6.249], [1.54, 5.201, 16.342], [6.499, 3.457, 7.572], [7.624, 4.631, 7.616], [4.256, 3.054, 6.417], [7.015, 5.874, 6.792], [8.949, 10.359, 5.876], [7.322, 9.327, 12.666], [7.37, 8.236, 5.75], [9.55, 2.12, 11.803], [3.783, 0.12, 7.445], [3.544, 4.622, 9.975], [3.461, 9.398, 6.414], [7.287, 7.841, 11.99], [7.291, 8.768, 8.956], [8.755, 1.414, 7.941], [6.896, 9.345, 17.043], [3.619, 1.099, 16.508], [6.717, 4.128, 10.125], [5.642, 2.657, 13.052], [0.641, 4.466, 15.276], [2.096, 7.242, 5.545], [6.136, 8.044, 8.066], [7.091, 1.838, 5.812], [1.778, 0.164, 10.57], [9.135, 4.276, 7.161], [0.604, 6.722, 6.032], [6.324, 7.329, 6.602], [3.176, 3.6, 8.797], [0.219, 1.199, 12.512], [2.16, 9.068, 16.962], [6.918, 2.497, 9.845], [7.843, 4.937, 9.179], [9.776, 2.42, 5.666], [7.492, 8.0, 10.375], [1.523, 8.381, 9.322], [1.421, 3.504, 6.831], [3.222, 7.095, 7.868], [8.319, 2.47, 12.813], [3.409, 7.758, 6.39], [8.639, 8.682, 7.997], [7.06, 3.496, 13.037], [4.869, 7.239, 5.881], [3.187, 4.155, 11.493], [10.0, 7.893, 5.767], [8.78, 8.806, 6.348], [3.31, 8.601, 11.172], [7.026, 10.352, 9.204], [3.667, 7.856, 13.685], [1.68, 0.592, 12.134], [8.732, 1.09, 18.616], [10.225, 3.541, 11.388], [5.224, 0.85, 7.221], [3.758, 9.966, 8.906], [2.928, 1.516, 12.518], [5.187, 4.731, 9.88], [0.204, 5.249, 5.412], [0.657, 6.54, 7.65], [2.626, 9.426, 9.942], [5.748, 2.313, 6.7], [9.029, 1.234, 10.539], [10.161, 5.628, 14.525], [6.125, 2.609, 20.926], [7.848, 2.548, 24.583], [3.627, 6.028, 20.408], [7.453, 6.061, 19.213], [4.685, 4.294, 20.429], [4.691, 7.8, 20.463], [4.508, 10.341, 16.058], [3.605, 2.434, 20.639], [2.598, 6.053, 24.576], [9.995, 7.78, 20.431], [10.29, 2.551, 24.526], [0.815, 7.876, 18.905], [7.85, 6.047, 24.578], [2.592, 9.552, 24.58], [10.244, 7.804, 22.569], [8.995, 7.8, 24.156], [8.846, 6.073, 20.74], [6.408, 9.548, 23.055], [8.877, 2.531, 20.726], [8.996, 0.797, 24.158], [0.843, 6.026, 20.849], [7.521, 4.294, 22.766], [6.005, 7.841, 18.932], [8.551, 7.765, 18.893], [3.742, 0.799, 24.156], [4.994, 0.798, 22.571], [7.523, 0.796, 22.77], [2.133, 2.524, 19.257], [4.994, 7.797, 22.569], [3.742, 7.801, 24.153], [3.744, 4.3, 24.157], [9.998, 0.844, 20.44], [6.131, 9.506, 20.887], [3.325, 1.042, 18.15], [1.158, 6.053, 23.05], [7.375, 9.528, 19.038], [6.12, 6.067, 20.873], [6.408, 6.047, 23.055], [7.522, 7.799, 22.768], [4.994, 4.298, 22.573], [10.245, 0.799, 22.57], [0.882, 9.519, 20.901], [10.291, 6.052, 24.523], [9.017, 1.867, 16.606], [6.194, 0.82, 19.042], [0.842, 4.062, 18.891], [2.272, 7.803, 22.761], [2.273, 0.802, 22.764], [3.567, 9.729, 20.463], [6.407, 2.545, 23.056], [7.413, 2.615, 19.262], [1.156, 9.552, 23.05], [8.59, 4.342, 18.984], [4.856, 0.791, 20.5], [10.286, 9.552, 24.525], [1.159, 2.551, 23.052], [2.597, 2.552, 24.581], [4.561, 5.316, 13.927], [4.202, 6.088, 16.981], [8.69, 8.64, 15.074], [6.036, 4.313, 18.924], [5.033, 9.548, 24.523], [8.995, 4.296, 24.153], [5.039, 2.548, 24.529], [5.041, 6.052, 24.529], [7.843, 9.548, 24.588], [2.273, 4.301, 22.766], [3.468, 8.013, 18.761], [10.039, 4.35, 20.464], [10.245, 4.297, 22.567], [2.008, 9.519, 19.107], [10.204, 3.29, 15.867], [7.15, 9.906, 14.738], [7.203, 4.381, 14.408], [0.165, 5.383, 12.415], [7.278, 2.777, 17.147], [10.207, 0.23, 16.747], [3.669, 3.312, 13.294], [1.322, 4.135, 13.752], [0.92, 2.554, 20.948], [5.908, 7.382, 14.854], [1.003, 9.894, 15.541], [7.154, 5.946, 17.058], [1.831, 9.679, 13.009], [0.974, 0.813, 19.039], [2.208, 5.952, 18.421], [8.119, 6.486, 15.086], [4.827, 8.261, 16.863], [8.242, 1.06, 15.008], [5.533, 4.295, 16.594], [4.252, 2.535, 16.071], [2.186, 1.071, 15.651], [7.055, 4.413, 11.681], [8.87, 9.665, 20.476], [3.477, 4.004, 18.675]]}, "structure_after_r2SCAN": {"cell_angstrom": [10.5, 10.5, 30.0], "elements": "Si Si O O O O Si Si O Si Si Si O O Si O O O O O Si Si Si O Si Si O O Si Si O Si O O O O O Si Si O O O O O O O O O O O Si O Si O O O Si O O O Si O O O O O O O O Si Si O O O O O Hf Hf Hf O O O Hf O O O O O Hf O Hf O Hf O O O O Hf O O Hf O Hf Hf Hf O O Hf Hf O Hf O O O O O Hf O O O O O Hf Hf Hf O Hf O Hf O O O O O O Hf O O O O O Hf O Hf O Po O Po O O Po O O O Po O O O Th Th Th O Th O O O O O", "tags": "111011101000100000101010100111110001000011100110010010100101111001100101112111111212122221212121122212221112112222121112212121122211112222221121111111111111111111111111", "positions_angstrom": [[2.73, 8.219, 12.587], [7.934, 1.23, 9.377], [2.342, 5.808, 9.784], [2.651, 1.291, 7.408], [1.632, 7.062, 12.622], [8.409, 6.891, 12.659], [5.123, 6.782, 13.561], [8.625, 1.405, 6.298], [5.835, 7.032, 12.133], [2.862, 2.906, 7.338], [1.826, 6.92, 8.691], [10.411, 3.842, 6.249], [1.15, 5.588, 16.105], [6.499, 3.457, 7.572], [7.624, 4.631, 7.616], [4.256, 3.054, 6.417], [7.015, 5.874, 6.792], [8.949, 10.359, 5.876], [7.244, 9.308, 12.547], [7.37, 8.236, 5.75], [9.697, 2.039, 11.782], [3.783, 0.12, 7.445], [3.538, 4.614, 9.984], [3.461, 9.398, 6.414], [7.304, 7.811, 11.923], [7.291, 8.768, 8.956], [8.755, 1.414, 7.941], [6.876, 9.476, 16.779], [3.543, 1.211, 16.106], [6.742, 4.111, 10.13], [5.855, 2.585, 13.047], [0.647, 4.458, 15.112], [2.096, 7.242, 5.545], [6.136, 8.044, 8.066], [7.091, 1.838, 5.812], [1.826, 0.12, 10.571], [9.135, 4.276, 7.161], [0.604, 6.722, 6.032], [6.324, 7.329, 6.602], [3.176, 3.6, 8.797], [0.308, 1.077, 12.542], [2.174, 9.174, 16.658], [6.961, 2.484, 9.845], [7.843, 4.937, 9.179], [9.776, 2.42, 5.666], [7.515, 7.952, 10.315], [1.534, 8.368, 9.338], [1.421, 3.504, 6.831], [3.222, 7.095, 7.868], [8.527, 2.559, 12.777], [3.409, 7.758, 6.39], [8.639, 8.682, 7.997], [7.218, 3.508, 13.012], [4.869, 7.239, 5.881], [3.098, 4.26, 11.511], [10.0, 7.893, 5.767], [8.78, 8.806, 6.348], [3.397, 8.546, 11.137], [7.026, 10.352, 9.204], [3.86, 7.852, 13.705], [1.792, 0.543, 12.128], [8.707, 1.164, 18.391], [10.531, 3.372, 11.333], [5.224, 0.85, 7.221], [3.758, 9.966, 8.906], [3.029, 1.504, 12.405], [5.185, 4.672, 9.922], [0.204, 5.249, 5.412], [0.657, 6.54, 7.65], [2.662, 9.387, 9.946], [5.748, 2.313, 6.7], [9.088, 1.196, 10.531], [10.063, 5.144, 13.952], [6.097, 2.711, 20.649], [7.821, 2.642, 24.305], [3.6, 6.118, 20.136], [7.442, 6.148, 18.948], [4.645, 4.39, 20.151], [4.663, 7.881, 20.187], [4.486, 10.46, 15.731], [3.586, 2.515, 20.334], [2.571, 6.147, 24.299], [9.966, 7.873, 20.156], [10.262, 2.645, 24.248], [0.773, 7.983, 18.608], [7.823, 6.141, 24.3], [2.564, 9.646, 24.303], [10.216, 7.898, 22.291], [8.967, 7.894, 23.878], [8.821, 6.157, 20.465], [6.38, 9.642, 22.778], [8.842, 2.623, 20.469], [8.968, 0.891, 23.88], [0.826, 6.12, 20.535], [7.494, 4.388, 22.488], [5.972, 7.935, 18.622], [8.523, 7.859, 18.624], [3.714, 0.893, 23.878], [4.966, 0.892, 22.293], [7.496, 0.89, 22.492], [2.118, 2.622, 18.954], [4.967, 7.891, 22.291], [3.714, 7.895, 23.875], [3.717, 4.394, 23.88], [9.981, 0.938, 20.188], [6.107, 9.586, 20.609], [3.245, 1.258, 17.719], [1.131, 6.147, 22.772], [7.355, 9.616, 18.796], [6.093, 6.176, 20.588], [6.381, 6.141, 22.777], [7.495, 7.893, 22.49], [4.966, 4.392, 22.295], [10.218, 0.893, 22.292], [0.862, 9.582, 20.626], [10.263, 6.146, 24.245], [9.051, 1.894, 16.43], [6.169, 0.908, 18.775], [0.826, 4.143, 18.603], [2.244, 7.897, 22.484], [2.246, 0.896, 22.487], [3.544, 9.869, 20.132], [6.38, 2.639, 22.778], [7.388, 2.709, 19.006], [1.128, 9.646, 22.773], [8.581, 4.418, 18.714], [4.848, 0.884, 20.248], [10.259, 9.646, 24.248], [1.131, 2.645, 22.775], [2.569, 2.646, 24.304], [4.697, 5.275, 13.951], [4.169, 6.203, 16.714], [8.777, 8.742, 14.917], [6.028, 4.413, 18.649], [5.005, 9.642, 24.246], [8.968, 4.39, 23.876], [5.011, 2.642, 24.252], [5.013, 6.146, 24.251], [7.816, 9.642, 24.311], [2.245, 4.395, 22.488], [3.428, 8.105, 18.49], [10.026, 4.429, 20.186], [10.217, 4.391, 22.29], [1.956, 9.597, 18.834], [10.408, 3.208, 15.773], [7.185, 9.942, 14.603], [7.306, 4.433, 14.353], [0.786, 5.117, 12.2], [7.282, 2.824, 16.886], [10.256, 0.282, 16.63], [3.883, 3.198, 13.295], [1.717, 4.12, 13.808], [0.892, 2.663, 20.668], [6.119, 7.366, 14.739], [0.922, 9.945, 15.322], [7.227, 5.974, 16.804], [2.021, 9.647, 12.998], [0.982, 0.902, 18.812], [2.143, 6.059, 18.198], [8.384, 6.539, 14.901], [4.755, 8.357, 16.591], [8.334, 1.052, 14.838], [5.593, 4.421, 16.343], [4.146, 2.666, 15.582], [2.118, 1.092, 15.247], [7.131, 4.417, 11.659], [8.843, 9.754, 20.218], [3.45, 4.12, 18.382]]}, "run_times": ["melt and quench of 2 cells with the learned potential PET-MAD, 64 runs (168 atoms): 4,283 to 6,099 s each on 4 vCPUs (AMD EPYC).", "r²SCAN relaxation, 128 runs (168 atoms): 510 to 3,477 s each on 16 vCPUs (AMD EPYC, Intel Xeon).", "HSE06 single point, 4 runs (168 atoms): 760 to 1,526 s each on 16 vCPUs (AMD EPYC, Intel Xeon)."]}